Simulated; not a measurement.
{"formula": "Sr(PF6)F", "space_group": "P-1", "property": "Seebeck coefficient against doping and temperature", "of": {"carriers": "electrons"}, "method": {"name": "Boltzmann equation at a constant relaxation time, on r²SCAN's bands with spin–orbit coupling", "program": "The DFT code and BoltzTraP2 26.3.1", "known_error": "In our only tests with gaps over 1 eV in r²SCAN, on three oxides and TiCoSb, whose gaps reach 2.2 eV, it fell short of all 14 measured coefficients, typically by a third."}, "notes": ["BoltzTraP2 interpolated the bands from 232 k-points that symmetry leaves distinct, and misses further points near the edges by about 1 meV.", "Each mass is that of one parabolic band with as many electrons and the same conductivity or Seebeck coefficient.", "The values without an axis are for grains of all orientations side by side. In so low a symmetry the axes are the conductivity's principal ones, which are found anew at each doping and temperature.", "While one sign of carrier conducts, the coefficient depends on how the relaxation time changes with energy, and not on its length. The second set of values has scattering in proportion to the density of states, which in doped crystals missed measurements by more, nearly always falling short, and sometimes had the wrong sign.", "The highest power factor is sought among the dopings of 10¹⁷ to 10²¹ per cm³ that give the coefficient the carriers' own sign, and leave the Fermi level within 0.5 eV of the gap.", "Doping only moves the Fermi level in the static crystal's bands, which is crude at 10²¹ per cm³. Phonon drag and polarons are left out, and whether the crystal can be so doped or so heated isn't calculated.", "The remaining notes are on the crystal's structure and ground state.", "The gap of a halide in r²SCAN is typically 25 to 35% too narrow, by our tests."], "caution": "Some of these results are doubtful; see the notes after them.", "values": {"net_doping_per_cm3": [1e+18, 1e+19, 1e+20, 1e+21], "seebeck_coefficient_microvolt_per_K": {"300 K": [-430, -237, -83, null], "600 K": [-520, -324, -144, null], "900 K": [-573, -376, -188, null]}, "seebeck_coefficient_with_scattering_by_density_of_states_microvolt_per_K": {"300 K": [-380, -193, -56, null], "600 K": [-472, -277, -106, null], "900 K": [-524, -328, -144, null]}, "seebeck_coefficient_by_axis_microvolt_per_K": {"best conducting": {"300 K": [-430, -238, -83, null], "600 K": [-521, -325, -145, null], "900 K": [-575, -377, -189, null]}, "second": {"300 K": [-430, -237, -82, null], "600 K": [-520, -324, -144, null], "900 K": [-573, -376, -188, null]}, "third": {"300 K": [-430, -237, -82, null], "600 K": [-520, -323, -143, null], "900 K": [-572, -375, -187, null]}}, "conductivity_over_relaxation_time_1e18_per_ohm_m_s": {"300 K": [0.046, 0.45, 4.4, null], "600 K": [0.045, 0.45, 4.4, null], "900 K": [0.044, 0.43, 4.3, null]}, "conductivity_over_relaxation_time_by_axis_1e18_per_ohm_m_s": {"best conducting": {"300 K": [0.051, 0.51, 5.0, null], "600 K": [0.05, 0.5, 5.0, null], "900 K": [0.049, 0.49, 4.9, null]}, "second": {"300 K": [0.045, 0.45, 4.4, null], "600 K": [0.044, 0.44, 4.3, null], "900 K": [0.043, 0.43, 4.2, null]}, "third": {"300 K": [0.041, 0.41, 4.0, null], "600 K": [0.04, 0.4, 3.9, null], "900 K": [0.039, 0.39, 3.8, null]}}, "fermi_level_above_the_conduction_band_bottom_eV": {"300 K": [-0.06, 0.0, 0.12, null], "600 K": [-0.18, -0.06, 0.1, null], "900 K": [-0.32, -0.14, 0.07, null]}, "conductivity_mass_in_electron_masses": {"300 K": [0.62, 0.62, 0.63, null], "600 K": [0.63, 0.63, 0.64, null], "900 K": [0.65, 0.65, 0.66, null]}, "seebeck_mass_in_electron_masses": {"300 K": [0.61, 0.61, 0.62, null], "600 K": [0.62, 0.62, 0.62, null], "900 K": [0.62, 0.62, 0.62, null]}, "highest_power_factor_over_relaxation_time_1e10_W_per_m_K2_s": {"300 K": 3.3, "600 K": 9.1, "900 K": 16}, "doping_at_that_power_factor_per_cm3": {"300 K": 4e+19, "600 K": 1e+20, "900 K": 2e+20}, "seebeck_coefficient_at_that_power_factor_microvolt_per_K": {"300 K": -128, "600 K": -136, "900 K": -136}, "gap_of_these_bands_eV": 7.8}, "structure": {"cell": {"a": 4.607, "b": 7.026, "c": 7.57, "alpha": 104.43, "beta": 85.76, "gamma": 98.12}, "sites": [["Sr", "2i", 0.2377, 0.3163, 0.3312], ["P", "2i", 0.3371, 0.1857, 0.8135], ["F", "2i", 0.1187, -0.0138, 0.8257], ["F", "2i", 0.2, 0.1795, 0.6202], ["F", "2i", 0.0979, 0.319, 0.9214], ["F", "2i", 0.2556, 0.6031, 0.5882], ["F", "2i", 0.441, 0.619, 0.2031], ["F", "2i", 0.5268, 0.8084, 0.9934], ["F", "2i", 0.4216, -0.0483, 0.2928]], "relaxed_in": "r²SCAN", "starting_structure": "a guess, made by putting other elements into another crystal's structure, and relaxing or resizing it with learned potentials"}, "ground_state": {"method": "r²SCAN", "program": "dft", "energy_above_hull_meV_per_atom": 0, "magnetic_order": "none"}, "notes_on_the_results": {"notes": ["The bands have a gap of 7.80 eV, against a gap of 7.80 eV without spin–orbit coupling.", "Within 0.3 eV of their bottom, the conduction bands have minima at Γ (one valley).", "A null Seebeck coefficient at one doping is where the Fermi level would lie over 0.5 eV beyond the gap, which wasn't calculated.", "The remaining notes are on the crystal's structure and ground state.", "The crystal's relaxation moved far from the starting structure."]}, "run_times": {"this_property": ["r²SCAN+SOC single point with band energies, 3 runs (18 atoms, 45 k-points): from 15 s (bands at 7 k-points) to 67 s (bands at 174 k-points) on 16 vCPUs (AMD EPYC), summing to 1.9 min.", "BoltzTraP2, band interpolation and Boltzmann transport (18 atoms, 13 bands, 232 irreducible k-points): 9 s on 4 vCPUs (Intel Xeon).", "BoltzTraP2, band interpolation and search for valleys (18 atoms, 13 bands, 232 irreducible k-points): 4 s on 4 vCPUs (Intel Xeon).", "Together these used 32 vCPU-minutes."]}}